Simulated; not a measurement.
{"formula": "NpNiAsN", "space_group": "P4/nmm", "property": "plasma frequency and Fermi velocity", "method": {"name": "r²SCAN", "program": "The DFT code and BoltzTraP2 26.3.1", "known_error": "In our tests on 28 metals, its plasma frequencies missed the measured ones by 13% in the median and were mostly too high, most of all in the magnets Fe and FeSn, at 1.7 and 2.6 times the measured."}, "notes": ["BoltzTraP2 interpolated the bands from 546 irreducible k-points. The sums over the Fermi surface are at 300 K, without spin–orbit coupling. The plasma frequency is Drude's, unscreened. All electrons are taken to have one mean free path λ, which isn't calculated. Correlations that make electrons heavier are left out.", "In reality an actinide's 5f bands are much changed by spin–orbit coupling and by correlation, which are left out, so these figures are only a rough guide wherever those bands reach the Fermi level.", "These are the figures of the magnetic order that is given, and can change much with that order.", "The remaining notes are on the crystal's structure and ground state.", "A partly filled 5f shell has several states in r²SCAN, and a calculation can end in one that is up to 0.1 eV per atom above the lowest, with another gap and another ranking of the magnetic orders. In our tests, r²SCAN's volumes for metals with moments on uranium, plutonium or americium ran from 6% too small to 15% too large.", "The ground state's moments on neptunium are the spins alone, without the orbital moments that spin–orbit coupling brings. The real moments on neptunium, and their order, may be quite different, and in many such metals they vanish.", "DFT can miss strong correlation in the 5f bands of neptunium, so the real states at the Fermi level may be quite different.", "r²SCAN can give a metal moments that are too large, or that the real one lacks, and can choose the wrong order."], "structure": {"origin_choice": 2, "cell": {"a": 3.948, "c": 7.96}, "sites": [["Np", "2c", 0.25, 0.25, 0.3637], ["Ni", "2a", 0.75, 0.25, 0], ["As", "2c", 0.25, 0.25, 0.847], ["N", "2b", 0.75, 0.25, 0.5]], "relaxed_in": "r²SCAN", "starting_structure": "a calculated one from the Alexandria database"}, "values": {"plasma_frequency_eV": 2.6, "rms_fermi_velocity_1e5_m_per_s": 2.5, "resistivity_times_mean_free_path_1e-16_ohm_m2": 20.5, "lowest_plasma_frequency_eV": 0.56, "highest_plasma_frequency_eV": 3.16, "resistivity_times_mean_free_path_along_best_axis_1e-16_ohm_m2": 14.0, "resistivity_times_mean_free_path_along_worst_axis_1e-16_ohm_m2": 309}, "ground_state": {"method": "r²SCAN", "program": "dft", "energy_above_hull_meV_per_atom": 0, "magnetic_order": "antiferromagnetic"}, "notes_on_the_results": {"notes": ["The plasma frequency is 3.16 eV in the ab plane and 0.56 along c, with a root mean square of 2.60. On their own k-mesh, these sums have 0.64 states per eV and atom at the Fermi level.", "The resistivity times λ is 14.0 × 10⁻¹⁶ Ω m² in the ab plane and 309 along c, with a harmonic mean of 20.5."]}, "run_times": {"this_property": ["r²SCAN single point with band energies, 8 runs (16 atoms, 392 k-points, spin-polarised): from 2.0 min (bands at 273 k-points) to 5.7 min (bands at 320 k-points) on 16 vCPUs, summing to 27 min.", "BoltzTraP2, band interpolation and Boltzmann transport, 4 runs (16 atoms, 20 bands): from 4 s (225 irreducible k-points) to 12 s (546 irreducible k-points) on 4 vCPUs (AMD EPYC), summing to 28 s.", "Together these used 7.3 vCPU-hours."]}}